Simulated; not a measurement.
{"formula": "Al8SiO14", "space_group": "Pmc2_1", "property": "spin–orbit splittings at the band edges", "method": {"name": "r²SCAN with spin–orbit coupling", "program": "dft", "known_error": "In our tests on 11 semiconductors with no atom heavier than tellurium, r²SCAN's split-off energies were typically 5% under the measured ones (in Carrier and Wei, arXiv:cond-mat/0403409), while its gaps are usually too narrow, and its spin splittings have had only one test against measurement (Sakano et al., arXiv:1205.3005)."}, "notes": ["The bands, and so the gap, were made self-consistent with spin–orbit coupling, with no atom moved.", "Coordinates of k are in the reciprocal axes of the conventional cell.", "The remaining notes are on the crystal's structure and ground state.", "The gap in r²SCAN is typically 20 to 30% too narrow, by our tests."], "values": {"r²SCAN_gap_without_the_coupling_eV": 4.04, "r²SCAN_gap_with_the_coupling_eV": 4.04, "valence_top_at": "near k = (0.06, 0, 0)", "conduction_bottom_at": "Γ", "valence_spin_splitting_meV": 1, "conduction_spin_splitting_meV": 0, "conduction_spin_splitting_coefficient_α_eV_Å": "under 0.05"}, "structure": {"cell": {"a": 2.938, "b": 7.688, "c": 22.99}, "sites": [["Al", "2a", 0, -0.003, 0], ["Al", "2a", 0, 0.0632, 0.1306], ["Al", "2a", 0, 0.1047, 0.7964], ["Al", "2a", 0, 0.4414, 0.6987], ["Al", "2a", 0, 0.4845, 0.825], ["Al", "2b", 0.5, 0.2684, 0.5858], ["Al", "2b", 0.5, 0.2302, 0.2442], ["Al", "2b", 0.5, 0.2459, 0.9108], ["Si", "2a", 0, 0.3737, 0.0292], ["O", "2a", 0, 0.1611, 0.8708], ["O", "2a", 0, 0.1587, 0.1964], ["O", "2a", 0, 0.2028, 0.5352], ["O", "2a", 0, 0.1802, 0.0597], ["O", "2a", 0, 0.3202, 0.7657], ["O", "2a", 0, 0.3447, 0.6295], ["O", "2a", 0, 0.3165, 0.2896], ["O", "2a", 0, 0.3426, 0.9605], ["O", "2b", 0.5, 0.0059, 0.2797], ["O", "2b", 0.5, 0.0523, 0.6199], ["O", "2b", 0.5, 0.0488, 0.964], ["O", "2b", 0.5, 0.4492, 0.8653], ["O", "2b", 0.5, 0.4409, 0.2008], ["O", "2b", 0.5, 0.4699, 0.0471]], "relaxed_in": "r²SCAN", "starting_structure": "a calculated one from the Materials Project"}, "ground_state": {"method": "r²SCAN", "program": "dft", "energy_above_hull_meV_per_atom": 104, "magnetic_order": "none"}, "notes_on_the_results": {"notes": ["Without the coupling, neither edge is a threefold level that lies clear of the other bands, so no split-off energy is given.", "Spins at the valence edge: the band's two branches lie within 1 meV of each other. The edge lies 0.119 Å⁻¹ from Γ, where time reversal makes them meet, and 1.9 meV higher than the band there. That is more than the splitting, so the edge has been moved by something else, and no linear coefficient describes it.", "Spins at the conduction edge: the band's two branches lie within 1 meV of each other. Near Γ they have no splitting that is linear in k, or one with a coefficient under 0.05 eV Å."]}, "run_times": {"this_property": ["r²SCAN+SOC single point with band energies (46 atoms, 24 k-points, with a search for the band edges over many further k-points): 3.0 min on 16 vCPUs (AMD EPYC)."]}}